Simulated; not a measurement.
{"formula": "SrCa4Ir", "space_group": "Immm", "property": "plasma frequency and Fermi velocity", "method": {"name": "r²SCAN", "program": "The DFT code and BoltzTraP2 26.3.1", "known_error": "In our tests on 28 metals, its plasma frequencies missed the measured ones by 13% in the median and were mostly too high, most of all in the magnets Fe and FeSn, at 1.7 and 2.6 times the measured."}, "notes": ["BoltzTraP2 interpolated the bands from 1513 irreducible k-points. The sums over the Fermi surface are at 300 K, without spin–orbit coupling. The plasma frequency is Drude's, unscreened. All electrons are taken to have one mean free path λ, which isn't calculated. Correlations that make electrons heavier are left out."], "values": {"plasma_frequency_eV": 2.98, "rms_fermi_velocity_1e5_m_per_s": 4.06, "resistivity_times_mean_free_path_1e-16_ohm_m2": 23.8, "lowest_plasma_frequency_eV": 2.45, "highest_plasma_frequency_eV": 3.76, "resistivity_times_mean_free_path_along_best_axis_1e-16_ohm_m2": 16.3, "resistivity_times_mean_free_path_along_worst_axis_1e-16_ohm_m2": 32.2}, "structure": {"cell": {"a": 6.338, "b": 7.962, "c": 18.245}, "sites": [["Sr", "4i", 0, 0, 0.2074], ["Ca", "4g", 0, 0.2184, 0], ["Ca", "4j", 0.5, 0, 0.3608], ["Ca", "8l", 0, 0.2413, 0.4023], ["Ir", "4f", 0.2829, 0.5, 0]], "relaxed_in": "r²SCAN", "starting_structure": "a calculated one from the Alexandria database"}, "ground_state": {"method": "r²SCAN", "program": "dft", "energy_above_hull_meV_per_atom": 48, "magnetic_order": "none"}, "notes_on_the_results": {"notes": ["The plasma frequency is 3.76 eV along a, 2.55 along b and 2.45 along c, with a root mean square of 2.98. On their own k-mesh, these sums have 0.79 states per eV and atom at the Fermi level.", "The resistivity times λ is 16.3 × 10⁻¹⁶ Ω m² along a, 29.9 along b and 32.2 along c, with a harmonic mean of 23.8."]}, "run_times": {"this_property": ["r²SCAN single point with band energies, 9 runs (12 atoms, 120 k-points): from 12 s (bands at 40 k-points) to 77 s (bands at 1,513 k-points) on 16 vCPUs (AMD EPYC), summing to 4.8 min.", "BoltzTraP2, band interpolation and Boltzmann transport, 5 runs (12 atoms, 9 bands): from 2 s (40 irreducible k-points) to 13 s (1,513 irreducible k-points) on 4 vCPUs (AMD EPYC), summing to 24 s.", "Together these used 78 vCPU-minutes."]}}